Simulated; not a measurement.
{"formula": "C9H5ClCrO3", "space_group": "P2_12_12_1", "property": "orbital make-up of the electronic states", "method": {"name": "r²SCAN+rVV10, with Löwdin's projections of the states", "program": "our DFT code", "known_error": "In our tests on 61 crystals, our DFT code and VASP agreed within 0.05 eV on a centre and 1 point on a share nine times in ten, but another choice of orbitals often changes a share by 10 to 60% of itself, and typically moves a centre by 0.1 eV, or by 0.3 for an early metal's d and 0.7 for a metal's p."}, "notes": ["Our DFT code projects the states on free atoms' orbitals, made orthogonal by Löwdin's method, and our own script averages over energy, so counts and shares are approximate.", "A shell's centre is the mean energy of the middle 80% of its filled states, over all its element's atoms, and its marks are the means around their 10% and 90% points. Its count includes its share of the bonds, so a formally empty shell has one too.", "Energies are from the valence-band top, and states are counted down to −12 eV. A shell may have gaps between its marks, so its centre is a mean and needn't be a level. Weight in a distant band can pull a mark far out, and the centre too.", "The shares of the highest filled and the lowest empty state are means over any states that are degenerate with them. Those within 0.3 eV can differ, since a flatter band nearby can outweigh that state.", "The rest of the states lies in shells that aren't named, such as most elements' outer s, or in no orbital, as between the atoms. Most metals' empty p shells aren't projected on, so their neighbours' counts and shares take in part of that weight.", "The remaining notes are on the crystal's structure and ground state.", "In a crystal of molecules, the gap in r²SCAN+rVV10 was typically 35 to 45% narrower than by G₀W₀ in our tests."], "caution": "Some of these results are doubtful; see the notes after them.", "structure": {"cell": {"a": 7.022, "b": 10.532, "c": 11.928}, "sites": [["Cr", "4a", 0.1507, 0.026, 0.4344], ["H", "4a", 0.0115, 0.2637, 0.3261], ["H", "4a", 0.0266, 0.1128, 0.6619], ["H", "4a", 0.0963, 0.2885, 0.5282], ["H", "4a", 0.1361, 0.4155, 0.9044], ["H", "4a", 0.1546, 0.5692, 0.2399], ["C", "4a", 0.0167, 0.6049, 0.9249], ["C", "4a", 0.0249, 0.6902, 0.1142], ["C", "4a", 0.0224, 0.2046, 0.4997], ["C", "4a", 0.1089, 0.4932, 0.9612], ["C", "4a", 0.1195, 0.5803, 0.1525], ["C", "4a", 0.1594, 0.483, 0.0753], ["C", "4a", 0.1596, 0.9987, 0.0359], ["C", "4a", 0.174, 0.9172, 0.8345], ["C", "4a", 0.1967, 0.8683, 0.3791], ["O", "4a", 0.0389, 0.0123, 0.1011], ["O", "4a", 0.0614, 0.8821, 0.7702], ["O", "4a", 0.2283, 0.7693, 0.3411], ["Cl", "4a", 0.2257, 0.6525, 0.6221]], "relaxed_in": "r²SCAN+rVV10", "starting_structure": "a measured one from the Crystallography Open Database"}, "values": {"filled_shells": {"Cr 3d": {"electrons_per_atom": 5.3, "centre_eV": -1.49, "lower_mark_eV": -5.9, "upper_mark_eV": -0.2}, "H 1s": {"electrons_per_atom": 0.7, "centre_eV": -6.94, "lower_mark_eV": -10.9, "upper_mark_eV": -4.4}, "C 2p": {"electrons_per_atom": 2.6, "centre_eV": -5.87, "lower_mark_eV": -9.8, "upper_mark_eV": -2.5}, "O 2p": {"electrons_per_atom": 4.5, "centre_eV": -6.1, "lower_mark_eV": -8.9, "upper_mark_eV": -2.9}, "Cl 3p": {"electrons_per_atom": 5.0, "centre_eV": -3.91, "lower_mark_eV": -7.4, "upper_mark_eV": -2.3}}, "shares_within_0.3_eV_of_the_valence_band_top_percent": {"Cr 3d": 57, "C 2p": 22, "O 2p": 18, "the rest": 2}, "shares_within_0.3_eV_of_the_conduction_band_bottom_percent": {"C 2p": 82, "O 2p": 5, "Cr 3d": 4, "Cl 3p": 1, "the rest": 6}, "shares_of_the_highest_filled_state_percent": {"Cr 3d": 59, "C 2p": 22, "O 2p": 17, "the rest": 2}, "shares_of_the_lowest_empty_state_percent": {"C 2p": 85, "O 2p": 6, "Cl 3p": 2, "Cr 3d": 1, "the rest": 6}}, "ground_state": {"method": "r²SCAN+rVV10", "program": "our DFT code", "energy_above_hull_meV_per_atom": 403, "magnetic_order": "none"}, "notes_on_the_results": {"notes": ["What a shell has below the lowest energy that is counted, as in the 2s bands of N, O and F, is left out, so its count can be short. That limit may run through a band here, so the marks and centres of H 1s may depend on it."]}, "run_times": {"this_property": ["Our DFT code, r²SCAN+rVV10 single point with density of states (76 atoms, 36 k-points, 240-point k-mesh for the density of states): 3.9 min on 16 vCPUs (AMD EPYC)."]}}